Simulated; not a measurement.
{"formula": "Ca2Mg3In2", "space_group": "C2/m", "property": "optical response and colour of a metal", "method": {"name": "r²SCAN", "program": "dft", "known_error": "In our tests on 21 metals, its reflectance near 633 nm missed the measured one by 4 percentage points in the median, but by 19 to 28 in copper, TiN and AuAl₂, and in an earlier test by 38 in VN."}, "notes": ["The spectrum is that of independent particles, without local fields or spin–orbit coupling. The free electrons' damping isn't calculated, but taken as 0.1 eV. The transitions between bands are smeared by 0.1 eV, and their lifetimes, which would smooth peaks and dips, are left out.", "A reflectance is a flat surface's at normal incidence, and the colour is that of its mirror reflection in daylight. They and ε are means over polarisations. The film is free-standing and has that mean ε, and the sunlight is AM1.5G. The sphere is far smaller than the wavelength, and a value for a range is a mean over photon energy.", "The lowest plasmon is taken as the first energy at which ε₁ rises through zero with an ε₂ under 2, or under 5 if that zero is sharp. The strongest peak of energy loss can lie far higher. Over 8 eV ε₁ often grazes zero, so the plasmon can be many eV wide, and another zero could have counted. Its energy hasn't been tested against measurement."], "structure": {"cell": {"a": 11.221, "b": 4.825, "c": 7.358, "beta": 103.65}, "sites": [["Ca", "4i", 0.3821, 0, 0.6426], ["Mg", "2a", 0, 0, 0], ["Mg", "4i", 0.3101, 0, 0.1134], ["In", "4i", 0.1015, 0, 0.6768]], "relaxed_in": "r²SCAN", "starting_structure": "a calculated one from the Alexandria database"}, "values": {"unscreened_plasma_energy_of_free_electrons_eV": 4.23, "least_unscreened_plasma_energy_over_polarisations_eV": 2.64, "polarisation_of_plasmon_and_onset": "in the direction in which the crystal conducts best", "lowest_plasmon_eV": 10.72, "interband_onset_eV": null, "reflectance_percent": {"450 nm": 63, "550 nm": 66, "633 nm": 68, "650 nm": 68}, "permittivity_at_633_nm": {"ε1": -11, "ε2": 18}, "interband_ε2": {"0.5 eV": 60, "0.75 eV": 39, "1 eV": 37, "1.25 eV": 32, "1.5 eV": 25, "2 eV": 17, "3 eV": 7.7, "5 eV": 3.3}, "plasmonic_quality_−ε1/ε2_at_633_nm": 0.63, "colour_CIELAB": {"L*": 85, "a*": 0, "b*": 3, "C*": 3}, "sunlight_absorbed_by_an_opaque_piece_percent": 33, "daylight_through_a_10_nm_film_percent": 28, "width_of_hyperbolic_range_eV": 0.0, "absorption_of_a_small_sphere_in_water_um2_per_um3": {"400 to 700 nm": 21, "700 to 1350 nm": 4.1}, "mean_interband_ε2_from_800_to_2500_nm": 37}, "ground_state": {"method": "r²SCAN", "program": "dft", "energy_above_hull_meV_per_atom": 62, "magnetic_order": "none"}, "notes_on_the_results": {"notes": ["The free electrons' plasma energy is 4.23 eV (5.2 at 45° from c, 4.4 along b and 2.6 at 31° from a). The plasmon is given for light polarised in the direction in which the crystal conducts best. With the transitions between bands, the lowest plasmon lies at 10.72 eV, where that polarisation's ε₁ rises through zero and ε₂, with the free electrons' part, is 0.18.", "For light polarised in the direction in which the crystal conducts best, the ε₂ of the transitions between bands is already over 1 at 0.3 eV, the lowest energy that is looked at, so no onset is given. A clear window, in which it stays under 1 just above the plasmon, is looked for only where the plasmon lies under 5 eV.", "At 633 nm, by axis, ε is −15 + 15i perpendicular to the ab plane, −12 + 20i along a and −7.2 + 18i along b. Depending on the polarisation, the reflectance runs from 61 to 74%, a contrast of 13 points.", "The absorption of a small sphere of it in water has no strong, clear peak between 0.5 and 5 eV, but rises to 174 μm² per μm³ by 5 eV. The sphere's plasmon needs ε₁ near −3.5 and a small ε₂.", "From 0.66 eV to 1.68 eV, ε₁ is negative for one polarisation and positive for another, and that is the widest of several such stretches. But to count as hyperbolic it has to be larger in size than ε₂ in both, and no such range is 0.05 eV wide. Within that stretch it comes nearest at 1.08 eV, where ε is −41 + 47i at 44° from c and 9.2 + 31i along b."]}, "run_times": {"this_property": ["r²SCAN single point with independent-particle optics (7 atoms, 300 k-points, 150-point k-mesh for the optics, 103 bands, k·p interpolation between the k-points): 89 s on 4 vCPUs (AMD EPYC)."]}}